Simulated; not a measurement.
{"fragment": "chd", "formula": "C6H8", "covered_by": "Cl*, 9 in the cell, or 8.0 a nm²", "abbreviations": {"chd": "1,3-cyclohexadiene, C6H8"}, "face": "Mo(110)", "about": "Part of a network of reactions for the thermal atomic layer deposition of Mo on itself. The slab was cut from the crystal at rev-vdW-DF2's lattice (a = 3.149 Å), and is 6.7 Å thick, with its lowest 50% of atoms held. In rev-vdW-DF2's tests of this slab with Cl, CO and an adatom, a finer k-mesh than the energies' moved an energy of adsorption by up to 0.03 eV (1.5%), a wider cell (where the site was the same) by 0.02 eV (0.8%), and more held layers by 0.02 eV (0.9%), where the percentages are of those energies' mean size. ", "method": "Plane-wave PAW DFT in our DFT code. rev-vdW-DF2 made the structures and vibrations, from starts that learned potentials proposed, and r²SCAN+rVV10, optB88-vdW and RPBE are single points on those structures. optB88-vdW is close kin to rev-vdW-DF2, so their agreement shows little. RPBE has no dispersion, so it binds large fragments too weakly, to the slab and to each other. A star marks what is adsorbed. Energies are electronic, with no zero-point energy unless they say so. PET-MAD ran with D3 dispersion. The slab is Mo64, with its lowest 32 atoms held, in a cell of 1.12 nm² by 27.5 Å, with a dipole correction. Its k-mesh is 2×2 shifted for structures and 3×3 for energies, which are extrapolated from a Gaussian smearing of 0.2 eV. Each energy had a search for lower electronic states. rev-vdW-DF2's also tested for a magnet, and the other methods have spin only where it found one. In a bond or a structure the slab's atoms are marked (s) and the layer's (l), and z is from the slab's highest atom under the layer alone. Atoms count as bonded within 1.22 times the sum of their covalent radii plus 0.1 Å, and hollows of different stacking aren't told apart. Wavenumbers are with the slab held still, so by the reduced mass the stretch of a bond to one of its atoms is too low, by up to about half where that atom is much the lighter. The layer is held still too, so the stretch of a heavy atom's bond to one of its light atoms can be several times too low. The layer's copies are spectators, and whatever the equation names is added to them. Every structure has that same count, which stay whole on the slab but are arranged anew, and its energy is taken against the layer alone, as its own search arranged it, which needn't be the lowest way. What is added can squeeze the spectators into the rest of a small cell, which can cost more than on a wide face at this coverage. Only a metal atom that is added, bare or in a complex, may bond to spectators, and not if one of its ligands is their like. Any other bond to one counts as another species, and so as another step. Whether such a layer would form, or last at a process's temperature, isn't tested here.", "the_layer_alone_in_rev-vdW-DF2": {"copies_by_their_bonds": {"Cl to 3 Mo": 8, "Cl to 4 Mo": 1}}, "known_errors": ["Against 9 binding energies of H, O and small molecules on Ru, Rh and Ir, derived from measurements, the mean absolute error was 0.33 eV (29% of the mean size) in rev-vdW-DF2, 0.49 (43%) in r²SCAN+rVV10, 0.33 (29%) in optB88-vdW and 0.29 (25%) in RPBE. In rev-vdW-DF2, all of them were too strong. RPBE's error is mostly that of NH₃ and two alkanes, which it binds too weakly or not at all. In rev-vdW-DF2, 7 differences between them of over 0.2 eV (0.61 on average) were 25% off, and 100% had the right sign. So rev-vdW-DF2 missed our pass mark (0.2 eV and 25%, with differences under 50% off and 85% right in sign). Trends between faces are barely tested. No measured case had a halogen, a precursor or a large ligand, or was on Mo or a compound.", "That check is of clean faces. Among spectators only two values were checked, water's binding among O on Ru and CO's barrier to burning among O on Rh (with 0.44 of a layer, against the measured 0.5), and the mean absolute error was 0.18 eV (20% of the mean size) in rev-vdW-DF2, 0.33 (37%) in r²SCAN+rVV10, 0.18 (21%) in optB88-vdW and 0.27 (30%) in RPBE. These are too few for a pass.", "A lower arrangement may exist. A fragment that is no step's reactant has seldom had such a start.", "Of 161 random states and tops on covered faces, a search twice as long from another seed found one lower by over 0.1 eV for 29 (18%), by 1.12 eV at most, and only a higher one for 25. It found one for 1 of the 2 that had none.", "In 14 random cases with no spin in the narrower cells, VASP's r²SCAN+rVV10 gave the saddles' heights over their two ends within 0.008 eV of this program's on average (1.0% of their mean size), and 0.04 eV at worst."], "search": "The learned potential PET-MAD relaxed 72 starts, and then 32 changes to the lowest. One more had DFT's state on the clean face, held while the spectators settled. Some were set aside, as it broke up (3 starts). Another learned potential relaxed the lowest again. DFT relaxed 6 of the proposed structures.", "reaction": "chd(g) → chd*", "its_energy_eV": {"covered": {"rev-vdW-DF2": -0.39, "r²SCAN+rVV10": -0.44, "optB88-vdW": -0.53, "RPBE": 0.23, "range": "0.76 eV, 191% of their mean size (0.14 eV without RPBE)", "signs": "differ, but only by RPBE's"}, "clean": {"rev-vdW-DF2": -2.67, "r²SCAN+rVV10": -3.04, "optB88-vdW": -2.45, "RPBE": -1.0}}, "rise_from_the_clean_face_eV": {"rev-vdW-DF2": 2.28, "r²SCAN+rVV10": 2.6, "optB88-vdW": 1.92, "RPBE": 1.23, "range": "1.37 eV, 68% of their mean size (0.68 eV without RPBE)", "signs": "agree"}, "in_rev-vdW-DF2": {"bonded": "it lies clear of the slab", "bonded_on_the_clean_face": "C to 2 Mo (×2); C to 1 Mo (×2); H to 1 Mo (×2); C to 3 Mo", "bonds_to_the_slab_Å": "none, and the nearest contact is 3.86 Å", "own_bonds_Å": {"C1–C3": 1.46, "C3–C5": 1.35, "C5–C7": 1.51, "C7–C10": 1.53, "C1–C13": 1.35, "C10–C13": 1.5}, "bader_charge_e": 0.02, "bader_charges_e": {"C1": -0.03, "C3": -0.03, "C5": -0.04, "C7": 0.05, "C10": 0.05, "C13": -0.04}, "work_function_eV": {"the_layer_alone": 4.59, "with_it": 4.53}, "wavenumbers_cm-1": "25 28 48 60 65 85 223 296 462 513 555 653 731 750 845 917 936 952 953 985 1005 1048 1131 1144 1162 1225 1309 1311 1357 1396 1409 1420 1569 1638 2852 2873 2969 2974 3056 3064 3076 3085", "to_the_nearest_spectators_Å": ["H12–Cl(l) 3.02", "H12–Cl(l) 3.11", "C1–Cl(l) 3.38"], "structure_Å": "C1 0.00 0.00 5.03; H2 1.01 -0.32 5.29; C3 -0.25 1.42 4.79; H4 0.60 2.09 4.67; C5 -1.51 1.89 4.74; H6 -1.70 2.96 4.61; C7 -2.67 0.96 4.97; H8 -3.59 1.35 4.50; H9 -2.88 0.91 6.06; C10 -2.36 -0.44 4.44; H11 -3.14 -1.16 4.76; H12 -2.38 -0.43 3.33; C13 -0.99 -0.90 4.88; H14 -0.80 -1.97 5.01; Cl(l) -1.66 -2.86 1.68; Cl(l) -5.02 -0.43 1.67; Cl(l) 0.27 -0.14 1.66"}, "notes": ["chd* is bound differently on the clean face (C to 2 Mo (×2); C to 1 Mo (×2); H to 1 Mo (×2); C to 3 Mo), so the two faces' values are of unlike states."], "run_times": ["a search for a fragment's layers with the learned potential PET-MAD (80 atoms): 1,005 s on 16 vCPUs (AMD EPYC).", "anneals by molecular dynamics, and relaxations with a learned potential, and not DFT (73 atoms): 76 s on one shared H100.", "relaxations with a learned potential, and not DFT, 2 runs (73 to 87 atoms): 1 to 2 s each on one shared H100.", "rev-vdW-DF2 relaxation of a slab in our DFT code, 10 runs (73 to 87 atoms): 45 to 641 s each on 16 vCPUs (AMD EPYC, Intel Xeon).", "rev-vdW-DF2 single point on a slab in our DFT code, with a search for lower electronic states, 4 runs (73 to 87 atoms): 24 to 357 s each on 16 vCPUs (AMD EPYC).", "a search for a fragment's poses with the learned potential PET-MAD (78 atoms): 209 s on 16 vCPUs (AMD EPYC).", "a search for a fragment's poses among spectators with the learned potential PET-MAD (87 atoms): 270 s on 16 vCPUs (Intel Xeon).", "a search for spectators' places around a held fragment with the learned potential PET-MAD (87 atoms): 202 s on 16 vCPUs (Intel Xeon).", "r²SCAN+rVV10 single point on a slab in our DFT code, with a search for lower electronic states, 2 runs (73 to 87 atoms): 129 to 161 s each on 16 vCPUs (AMD EPYC).", "optB88-vdW single point on a slab in our DFT code, with a search for lower electronic states, 2 runs (73 to 87 atoms): 62 to 151 s each on 16 vCPUs (AMD EPYC, Intel Xeon).", "RPBE single point on a slab in our DFT code, with a search for lower electronic states, 2 runs (73 to 87 atoms): 37 to 68 s each on 16 vCPUs (AMD EPYC).", "rev-vdW-DF2 force constants of an adsorbate by finite differences in our DFT code, 3 runs (87 atoms): 567 to 1,116 s each on 16 vCPUs (AMD EPYC, Intel Xeon)."]}